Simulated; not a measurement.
{"series": "Core levels of the products of the adsorption of Hhfac on bixbyite Y₂O₃(111)", "what_changes": "how the surface is ended", "about": "These values are gathered from the members' own records, and the series may have further members that aren't given here. A pair of members is compared in the methods that have both. The methods disagree on it if two put it in opposite orders, each by more than any stated margin, and it's otherwise too close to tell if one is within that margin. Signs are counted likewise. A percentage is null where the mean size is within the margin. Agreement between methods doesn't show that they're right.", "quantities": [{"quantity": "F 1s binding energy from the clean face's vacuum level, in eV", "methods_and_checks": ["Plane-wave PAW DFT in VASP 6.6.1, as the difference of total energies with and without a core hole, corrected on a surface for the hole's periodic images. Each functional takes the same structure, which r²SCAN+rVV10 in our DFT code relaxed, mostly from a learned potential's proposal. Each element's binding energies are tied to one measured line, so the functionals' agreement on their size shows little, and it's their changes between members that test them. The runs have a frozen core, and on our test molecules r²SCAN's 2p shifts of Al, Si, P and S were on average 6 to 7% larger than all-electron PySCF's, by up to 0.6 eV, and some metals' were off by as large a share or more. A small shift whose initial- and final-state parts nearly cancel can be off by a larger one. A member with unlike atoms of an element gives the sort that its note names. Unless the quantity names an element, that atom can be of another element from one member to the next, as the one that binds comes first. Outside metals each face has its own zero, its vacuum level, so a change of binding energy between faces includes that of their potentials, and spectra wouldn't show it as it stands. Members can differ in their site and coverage, and their own records have the known errors."], "members": [{"member": "bare bixbyite Y₂O₃(111)", "note": "1s of F in C5HF6O2, bonded to C, and to Y of the surface; its sort is unchecked against measurements", "r²SCAN": 693.75, "HSE06": 693.84, "PBEsol": 693.61}, {"member": "fluorinated bixbyite Y₂O₃(111), with 3.1 bridging F per nm²", "note": "1s of F in C5HF6O2, bonded to C, and to Y of the surface; its sort is unchecked against measurements", "r²SCAN": 693.3, "HSE06": 693.34, "PBEsol": 693.2}, {"member": "hydroxylated bixbyite Y₂O₃(111), with 3.1 bridging OH per nm²", "note": "1s of F in C5HF6O2, bonded to C; its sort is unchecked against measurements", "r²SCAN": 692.93, "HSE06": 693.0, "PBEsol": 692.86}], "agreement": {"margin": 0.1, "all methods": {"on_each_member's_sign": {"agree": 3, "disagree": 0}, "on_each_pair's_order": {"agree": 3, "disagree": 0}}, "HSE06 against r²SCAN": {"on_each_member's_sign": {"agree": 3, "disagree": 0}, "on_each_pair's_order": {"agree": 3, "disagree": 0}, "mean_difference": 0.0667, "mean_absolute_difference_as_percent_of_the_mean_size": 0.0, "mean_absolute_difference_in_changes_between_members_as_percent_of_their_mean_size": 6.1}, "PBEsol against r²SCAN": {"on_each_member's_sign": {"agree": 3, "disagree": 0}, "on_each_pair's_order": {"agree": 3, "disagree": 0}, "mean_difference": -0.103, "mean_absolute_difference_as_percent_of_the_mean_size": 0.0, "mean_absolute_difference_in_changes_between_members_as_percent_of_their_mean_size": 8.5}}}, {"quantity": "shift from free Hhfac's F bonded to C, in eV", "methods_and_checks": ["Plane-wave PAW DFT in VASP 6.6.1, as the difference of total energies with and without a core hole, corrected on a surface for the hole's periodic images. Each functional takes the same structure, which r²SCAN+rVV10 in our DFT code relaxed, mostly from a learned potential's proposal. Each element's binding energies are tied to one measured line, so the functionals' agreement on their size shows little, and it's their changes between members that test them. The runs have a frozen core, and on our test molecules r²SCAN's 2p shifts of Al, Si, P and S were on average 6 to 7% larger than all-electron PySCF's, by up to 0.6 eV, and some metals' were off by as large a share or more. A small shift whose initial- and final-state parts nearly cancel can be off by a larger one. A member with unlike atoms of an element gives the sort that its note names. Unless the quantity names an element, that atom can be of another element from one member to the next, as the one that binds comes first. Outside metals each face has its own zero, its vacuum level, so a change of binding energy between faces includes that of their potentials, and spectra wouldn't show it as it stands. Members can differ in their site and coverage, and their own records have the known errors."], "members": [{"member": "bare bixbyite Y₂O₃(111)", "note": "1s of F in C5HF6O2, bonded to C, and to Y of the surface; counted from free Hhfac's F bonded to C (the mean of 6 such atoms, at 694.49 eV in r²SCAN, which lie from 694.41 to 694.63); its sort is unchecked against measurements", "r²SCAN": -0.74, "HSE06": -0.69, "PBEsol": -0.84}, {"member": "fluorinated bixbyite Y₂O₃(111), with 3.1 bridging F per nm²", "note": "1s of F in C5HF6O2, bonded to C, and to Y of the surface; counted from free Hhfac's F bonded to C (the mean of 6 such atoms, at 694.49 eV in r²SCAN, which lie from 694.41 to 694.63); its sort is unchecked against measurements", "r²SCAN": -1.19, "HSE06": -1.19, "PBEsol": -1.24}, {"member": "hydroxylated bixbyite Y₂O₃(111), with 3.1 bridging OH per nm²", "note": "1s of F in C5HF6O2, bonded to C; counted from free Hhfac's F bonded to C (the mean of 6 such atoms, at 694.49 eV in r²SCAN, which lie from 694.41 to 694.63); its sort is unchecked against measurements", "r²SCAN": -1.55, "HSE06": -1.53, "PBEsol": -1.59}], "agreement": {"margin": 0.1, "all methods": {"on_each_member's_sign": {"agree": 3, "disagree": 0}, "on_each_pair's_order": {"agree": 3, "disagree": 0}}, "HSE06 against r²SCAN": {"on_each_member's_sign": {"agree": 3, "disagree": 0}, "on_each_pair's_order": {"agree": 3, "disagree": 0}, "mean_difference": 0.0233, "mean_absolute_difference_as_percent_of_the_mean_size": 2.0, "mean_absolute_difference_in_changes_between_members_as_percent_of_their_mean_size": 6.2}, "PBEsol against r²SCAN": {"on_each_member's_sign": {"agree": 3, "disagree": 0}, "on_each_pair's_order": {"agree": 3, "disagree": 0}, "mean_difference": -0.0633, "mean_absolute_difference_as_percent_of_the_mean_size": 5.5, "mean_absolute_difference_in_changes_between_members_as_percent_of_their_mean_size": 7.4}}}, {"quantity": "O 1s binding energy from the clean face's vacuum level, in eV", "methods_and_checks": ["Plane-wave PAW DFT in VASP 6.6.1, as the difference of total energies with and without a core hole, corrected on a surface for the hole's periodic images. Each functional takes the same structure, which r²SCAN+rVV10 in our DFT code relaxed, mostly from a learned potential's proposal. Each element's binding energies are tied to one measured line, so the functionals' agreement on their size shows little, and it's their changes between members that test them. The runs have a frozen core, and on our test molecules r²SCAN's 2p shifts of Al, Si, P and S were on average 6 to 7% larger than all-electron PySCF's, by up to 0.6 eV, and some metals' were off by as large a share or more. A small shift whose initial- and final-state parts nearly cancel can be off by a larger one. A member with unlike atoms of an element gives the sort that its note names. Unless the quantity names an element, that atom can be of another element from one member to the next, as the one that binds comes first. Outside metals each face has its own zero, its vacuum level, so a change of binding energy between faces includes that of their potentials, and spectra wouldn't show it as it stands. Members can differ in their site and coverage, and their own records have the known errors."], "members": [{"member": "bare bixbyite Y₂O₃(111)", "note": "1s of O in C5HF6O2, bonded to C, and to 2 Y of the surface; its own record has a doubt; its sort is unchecked against measurements. Its energy was slow to settle, probably as electrons drifted into a level that the hole pulls down, so every functional's value may include some or all of that transfer. Its values, but for PBEsol's, are from a second start, which stops sooner, with less transfer of electrons, and where a transfer is real the first may be the better.", "PBEsol": 537.38}, {"member": "fluorinated bixbyite Y₂O₃(111), with 3.1 bridging F per nm²", "note": "1s of O in C5HF6O2, bonded to C, and to Y of the surface; its own record has a doubt; its sort is unchecked against measurements. Its energy was slow to settle, probably as electrons drifted into a level that the hole pulls down, so every functional's value may include some or all of that transfer.", "r²SCAN": 537.02, "HSE06": 537.02, "PBEsol": 537.0}, {"member": "hydroxylated bixbyite Y₂O₃(111), with 3.1 bridging OH per nm²", "note": "1s of O in C5HF6O2, bonded to C, and to Y of the surface; its own record has a doubt; its sort is unchecked against measurements. Its energy was slow to settle, probably as electrons drifted into a level that the hole pulls down, so every functional's value may include some or all of that transfer.", "r²SCAN": 536.23, "HSE06": 536.2, "PBEsol": 536.23}]}, {"quantity": "shift from free Hhfac's O bonded to C, in eV", "methods_and_checks": ["Plane-wave PAW DFT in VASP 6.6.1, as the difference of total energies with and without a core hole, corrected on a surface for the hole's periodic images. Each functional takes the same structure, which r²SCAN+rVV10 in our DFT code relaxed, mostly from a learned potential's proposal. Each element's binding energies are tied to one measured line, so the functionals' agreement on their size shows little, and it's their changes between members that test them. The runs have a frozen core, and on our test molecules r²SCAN's 2p shifts of Al, Si, P and S were on average 6 to 7% larger than all-electron PySCF's, by up to 0.6 eV, and some metals' were off by as large a share or more. A small shift whose initial- and final-state parts nearly cancel can be off by a larger one. A member with unlike atoms of an element gives the sort that its note names. Unless the quantity names an element, that atom can be of another element from one member to the next, as the one that binds comes first. Outside metals each face has its own zero, its vacuum level, so a change of binding energy between faces includes that of their potentials, and spectra wouldn't show it as it stands. Members can differ in their site and coverage, and their own records have the known errors."], "members": [{"member": "bare bixbyite Y₂O₃(111)", "note": "1s of O in C5HF6O2, bonded to C, and to 2 Y of the surface; counted from free Hhfac's O bonded to C; its own record has a doubt; its sort is unchecked against measurements. Its energy was slow to settle, probably as electrons drifted into a level that the hole pulls down, so every functional's value may include some or all of that transfer. Its values, but for PBEsol's, are from a second start, which stops sooner, with less transfer of electrons, and where a transfer is real the first may be the better.", "HSE06": -1.48, "PBEsol": -1.56}, {"member": "fluorinated bixbyite Y₂O₃(111), with 3.1 bridging F per nm²", "note": "1s of O in C5HF6O2, bonded to C, and to Y of the surface; counted from free Hhfac's O bonded to C; its own record has a doubt; its sort is unchecked against measurements. Its energy was slow to settle, probably as electrons drifted into a level that the hole pulls down, so every functional's value may include some or all of that transfer.", "r²SCAN": -1.89, "HSE06": -1.89, "PBEsol": -1.94}, {"member": "hydroxylated bixbyite Y₂O₃(111), with 3.1 bridging OH per nm²", "note": "1s of O in C5HF6O2, bonded to C, and to Y of the surface; counted from free Hhfac's O bonded to C; its own record has a doubt; its sort is unchecked against measurements. Its energy was slow to settle, probably as electrons drifted into a level that the hole pulls down, so every functional's value may include some or all of that transfer.", "r²SCAN": -2.67, "HSE06": -2.71, "PBEsol": -2.71}]}, {"quantity": "shift from free Hhfac's C bonded to 3 F and C, in eV", "methods_and_checks": ["Plane-wave PAW DFT in VASP 6.6.1, as the difference of total energies with and without a core hole, corrected on a surface for the hole's periodic images. Each functional takes the same structure, which r²SCAN+rVV10 in our DFT code relaxed, mostly from a learned potential's proposal. Each element's binding energies are tied to one measured line, so the functionals' agreement on their size shows little, and it's their changes between members that test them. The runs have a frozen core, and on our test molecules r²SCAN's 2p shifts of Al, Si, P and S were on average 6 to 7% larger than all-electron PySCF's, by up to 0.6 eV, and some metals' were off by as large a share or more. A small shift whose initial- and final-state parts nearly cancel can be off by a larger one. A member with unlike atoms of an element gives the sort that its note names. Unless the quantity names an element, that atom can be of another element from one member to the next, as the one that binds comes first. Outside metals each face has its own zero, its vacuum level, so a change of binding energy between faces includes that of their potentials, and spectra wouldn't show it as it stands. Members can differ in their site and coverage, and their own records have the known errors."], "members": [{"member": "bare bixbyite Y₂O₃(111)", "note": "1s of C in C5HF6O2, bonded to 3 F and C; counted from free Hhfac's C bonded to 3 F and C (the mean of 2 such atoms, at 298.93 eV in r²SCAN, which lie from 298.76 to 299.11); its own record has a doubt; its sort is unchecked against measurements. Its energy was slow to settle, probably as electrons drifted into a level that the hole pulls down, so every functional's value may include some or all of that transfer.", "HSE06": -0.87, "PBEsol": -1.04}, {"member": "fluorinated bixbyite Y₂O₃(111), with 3.1 bridging F per nm²", "note": "At least one line's energy was slow to settle, probably as electrons drifted into a level that the hole pulls down, so every functional's value may include some or all of that transfer.", "HSE06": -1.3, "PBEsol": -1.39}, {"member": "hydroxylated bixbyite Y₂O₃(111), with 3.1 bridging OH per nm²", "note": "1s of C in C5HF6O2, bonded to 3 F and C; counted from free Hhfac's C bonded to 3 F and C (the mean of 2 such atoms, at 298.93 eV in r²SCAN, which lie from 298.76 to 299.11); its own record has a doubt; its sort is unchecked against measurements. Its energy was slow to settle, probably as electrons drifted into a level that the hole pulls down, so every functional's value may include some or all of that transfer.", "r²SCAN": -2.03, "HSE06": -2.0, "PBEsol": -2.06}]}, {"quantity": "shift from free Hhfac's C bonded to H and 2 C, in eV", "methods_and_checks": ["Plane-wave PAW DFT in VASP 6.6.1, as the difference of total energies with and without a core hole, corrected on a surface for the hole's periodic images. Each functional takes the same structure, which r²SCAN+rVV10 in our DFT code relaxed, mostly from a learned potential's proposal. Each element's binding energies are tied to one measured line, so the functionals' agreement on their size shows little, and it's their changes between members that test them. The runs have a frozen core, and on our test molecules r²SCAN's 2p shifts of Al, Si, P and S were on average 6 to 7% larger than all-electron PySCF's, by up to 0.6 eV, and some metals' were off by as large a share or more. A small shift whose initial- and final-state parts nearly cancel can be off by a larger one. A member with unlike atoms of an element gives the sort that its note names. Unless the quantity names an element, that atom can be of another element from one member to the next, as the one that binds comes first. Outside metals each face has its own zero, its vacuum level, so a change of binding energy between faces includes that of their potentials, and spectra wouldn't show it as it stands. Members can differ in their site and coverage, and their own records have the known errors."], "members": [{"member": "bare bixbyite Y₂O₃(111)", "note": "1s of C in C5HF6O2, bonded to H and 2 C; counted from free Hhfac's C bonded to H and 2 C; its own record has a doubt; its sort is unchecked against measurements. Its energy was slow to settle, probably as electrons drifted into a level that the hole pulls down, so every functional's value may include some or all of that transfer. Its values, but for PBEsol's, are from a second start, which stops sooner, with less transfer of electrons, and where a transfer is real the first may be the better.", "HSE06": -1.39, "PBEsol": -1.51}, {"member": "fluorinated bixbyite Y₂O₃(111), with 3.1 bridging F per nm²", "note": "1s of C in C5HF6O2, bonded to H and 2 C; counted from free Hhfac's C bonded to H and 2 C; its own record has a doubt; its sort is unchecked against measurements. Its energy was slow to settle, probably as electrons drifted into a level that the hole pulls down, so every functional's value may include some or all of that transfer.", "r²SCAN": -1.85, "HSE06": -1.84, "PBEsol": -1.89}, {"member": "hydroxylated bixbyite Y₂O₃(111), with 3.1 bridging OH per nm²", "note": "1s of C in C5HF6O2, bonded to H and 2 C; counted from free Hhfac's C bonded to H and 2 C; its own record has a doubt; its sort is unchecked against measurements. Its energy was slow to settle, probably as electrons drifted into a level that the hole pulls down, so every functional's value may include some or all of that transfer.", "r²SCAN": -2.47, "HSE06": -2.47, "PBEsol": -2.5}]}, {"quantity": "shift from the substrate's own line, of a surface atom that the species has changed, in eV", "methods_and_checks": ["Plane-wave PAW DFT in VASP 6.6.1, as the difference of total energies with and without a core hole, corrected on a surface for the hole's periodic images. Each functional takes the same structure, which r²SCAN+rVV10 in our DFT code relaxed, mostly from a learned potential's proposal. Each element's binding energies are tied to one measured line, so the functionals' agreement on their size shows little, and it's their changes between members that test them. The runs have a frozen core, and on our test molecules r²SCAN's 2p shifts of Al, Si, P and S were on average 6 to 7% larger than all-electron PySCF's, by up to 0.6 eV, and some metals' were off by as large a share or more. A small shift whose initial- and final-state parts nearly cancel can be off by a larger one. A member with unlike atoms of an element gives the sort that its note names. Unless the quantity names an element, that atom can be of another element from one member to the next, as the one that binds comes first. Outside metals each face has its own zero, its vacuum level, so a change of binding energy between faces includes that of their potentials, and spectra wouldn't show it as it stands. Members can differ in their site and coverage, and their own records have the known errors."], "members": [{"member": "bare bixbyite Y₂O₃(111)", "note": "3d5/2 of surface Y bonded to 5 O, and to 2 O of the species; its sort is unchecked against measurements", "r²SCAN": 0.32, "HSE06": 0.33, "PBEsol": 0.29}, {"member": "fluorinated bixbyite Y₂O₃(111), with 3.1 bridging F per nm²", "note": "3d5/2 of surface Y bonded to 5 O, and to 2 O of the species; its sort is unchecked against measurements", "r²SCAN": 0.55, "HSE06": 0.58, "PBEsol": 0.5}, {"member": "hydroxylated bixbyite Y₂O₃(111), with 3.1 bridging OH per nm²", "note": "3d5/2 of surface Y bonded to 5 O, and to O of the species; its sort is unchecked against measurements", "r²SCAN": 0.33, "HSE06": 0.34, "PBEsol": 0.3}], "agreement": {"margin": 0.1, "all methods": {"on_each_member's_sign": {"agree": 3, "disagree": 0}, "on_each_pair's_order": {"agree": 2, "disagree": 0, "too_close_to_tell": 1}}, "HSE06 against r²SCAN": {"on_each_member's_sign": {"agree": 3, "disagree": 0}, "on_each_pair's_order": {"agree": 2, "disagree": 0, "too_close_to_tell": 1}, "mean_difference": 0.0167, "mean_absolute_difference_as_percent_of_the_mean_size": 4.2, "mean_absolute_difference_in_changes_between_members_as_percent_of_their_mean_size": 8.7}, "PBEsol against r²SCAN": {"on_each_member's_sign": {"agree": 3, "disagree": 0}, "on_each_pair's_order": {"agree": 2, "disagree": 0, "too_close_to_tell": 1}, "mean_difference": -0.0367, "mean_absolute_difference_as_percent_of_the_mean_size": 9.2, "mean_absolute_difference_in_changes_between_members_as_percent_of_their_mean_size": 8.7}}}, {"quantity": "C 1s binding energy from the clean face's vacuum level, in eV", "methods_and_checks": ["Plane-wave PAW DFT in VASP 6.6.1, as the difference of total energies with and without a core hole, corrected on a surface for the hole's periodic images. Each functional takes the same structure, which r²SCAN+rVV10 in our DFT code relaxed, mostly from a learned potential's proposal. Each element's binding energies are tied to one measured line, so the functionals' agreement on their size shows little, and it's their changes between members that test them. The runs have a frozen core, and on our test molecules r²SCAN's 2p shifts of Al, Si, P and S were on average 6 to 7% larger than all-electron PySCF's, by up to 0.6 eV, and some metals' were off by as large a share or more. A small shift whose initial- and final-state parts nearly cancel can be off by a larger one. A member with unlike atoms of an element gives the sort that its note names. Unless the quantity names an element, that atom can be of another element from one member to the next, as the one that binds comes first. Outside metals each face has its own zero, its vacuum level, so a change of binding energy between faces includes that of their potentials, and spectra wouldn't show it as it stands. Members can differ in their site and coverage, and their own records have the known errors."], "members": [{"member": "fluorinated bixbyite Y₂O₃(111), with 3.1 bridging F per nm²", "note": "1s of C in C5HF6O2, bonded to O and 2 C; its own record has a doubt; its sort is unchecked against measurements. Its energy was slow to settle, probably as electrons drifted into a level that the hole pulls down, so every functional's value may include some or all of that transfer. Its values, but for PBEsol's, are from a second start, which stops sooner, with less transfer of electrons, and where a transfer is real the first may be the better.", "r²SCAN": 292.49, "HSE06": 292.79, "PBEsol": 292.34}, {"member": "hydroxylated bixbyite Y₂O₃(111), with 3.1 bridging OH per nm²", "note": "1s of C in C5HF6O2, bonded to O and 2 C; its own record has a doubt; its sort is unchecked against measurements. Its energy was slow to settle, probably as electrons drifted into a level that the hole pulls down, so every functional's value may include some or all of that transfer. Its values, but for PBEsol's, are from a second start, which stops sooner, with less transfer of electrons, and where a transfer is real the first may be the better.", "r²SCAN": 291.84, "HSE06": 292.16, "PBEsol": 291.67}], "agreement": {"margin": 0.1, "all methods": {"on_each_member's_sign": {"agree": 2, "disagree": 0}, "on_each_pair's_order": {"agree": 1, "disagree": 0}}, "HSE06 against r²SCAN": {"on_each_member's_sign": {"agree": 2, "disagree": 0}, "on_each_pair's_order": {"agree": 1, "disagree": 0}, "mean_difference": 0.31, "mean_absolute_difference_as_percent_of_the_mean_size": 0.1, "mean_absolute_difference_in_changes_between_members_as_percent_of_their_mean_size": 3.1}, "PBEsol against r²SCAN": {"on_each_member's_sign": {"agree": 2, "disagree": 0}, "on_each_pair's_order": {"agree": 1, "disagree": 0}, "mean_difference": -0.16, "mean_absolute_difference_as_percent_of_the_mean_size": 0.1, "mean_absolute_difference_in_changes_between_members_as_percent_of_their_mean_size": 3.1}}}, {"quantity": "shift from free Hhfac's C bonded to O and 2 C, in eV", "methods_and_checks": ["Plane-wave PAW DFT in VASP 6.6.1, as the difference of total energies with and without a core hole, corrected on a surface for the hole's periodic images. Each functional takes the same structure, which r²SCAN+rVV10 in our DFT code relaxed, mostly from a learned potential's proposal. Each element's binding energies are tied to one measured line, so the functionals' agreement on their size shows little, and it's their changes between members that test them. The runs have a frozen core, and on our test molecules r²SCAN's 2p shifts of Al, Si, P and S were on average 6 to 7% larger than all-electron PySCF's, by up to 0.6 eV, and some metals' were off by as large a share or more. A small shift whose initial- and final-state parts nearly cancel can be off by a larger one. A member with unlike atoms of an element gives the sort that its note names. Unless the quantity names an element, that atom can be of another element from one member to the next, as the one that binds comes first. Outside metals each face has its own zero, its vacuum level, so a change of binding energy between faces includes that of their potentials, and spectra wouldn't show it as it stands. Members can differ in their site and coverage, and their own records have the known errors."], "members": [{"member": "fluorinated bixbyite Y₂O₃(111), with 3.1 bridging F per nm²", "note": "1s of C in C5HF6O2, bonded to O and 2 C; counted from free Hhfac's C bonded to O and 2 C (the mean of 2 such atoms, at 294.40 eV in r²SCAN, which lie from 294.33 to 294.47); its own record has a doubt; its sort is unchecked against measurements. Its energy was slow to settle, probably as electrons drifted into a level that the hole pulls down, so every functional's value may include some or all of that transfer. Its values, but for PBEsol's, are from a second start, which stops sooner, with less transfer of electrons, and where a transfer is real the first may be the better.", "r²SCAN": -1.9, "HSE06": -1.82, "PBEsol": -1.97}, {"member": "hydroxylated bixbyite Y₂O₃(111), with 3.1 bridging OH per nm²", "note": "1s of C in C5HF6O2, bonded to O and 2 C; counted from free Hhfac's C bonded to O and 2 C (the mean of 2 such atoms, at 294.40 eV in r²SCAN, which lie from 294.33 to 294.47); its own record has a doubt; its sort is unchecked against measurements. Its energy was slow to settle, probably as electrons drifted into a level that the hole pulls down, so every functional's value may include some or all of that transfer. Its values, but for PBEsol's, are from a second start, which stops sooner, with less transfer of electrons, and where a transfer is real the first may be the better.", "r²SCAN": -2.56, "HSE06": -2.45, "PBEsol": -2.65}], "agreement": {"margin": 0.1, "all methods": {"on_each_member's_sign": {"agree": 2, "disagree": 0}, "on_each_pair's_order": {"agree": 1, "disagree": 0}}, "HSE06 against r²SCAN": {"on_each_member's_sign": {"agree": 2, "disagree": 0}, "on_each_pair's_order": {"agree": 1, "disagree": 0}, "mean_difference": 0.095, "mean_absolute_difference_as_percent_of_the_mean_size": 4.3, "mean_absolute_difference_in_changes_between_members_as_percent_of_their_mean_size": 4.5}, "PBEsol against r²SCAN": {"on_each_member's_sign": {"agree": 2, "disagree": 0}, "on_each_pair's_order": {"agree": 1, "disagree": 0}, "mean_difference": -0.08, "mean_absolute_difference_as_percent_of_the_mean_size": 3.6, "mean_absolute_difference_in_changes_between_members_as_percent_of_their_mean_size": 3.0}}}]}